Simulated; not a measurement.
{"formula": "Sn2BiTe", "space_group": "I4_1/amd", "property": "Bader charges", "method": {"name": "r²SCAN+rVV10, with Bader's analysis of the density", "program": "our DFT code", "known_error": "In our tests on over 100 crystals, our DFT code's and VASP's mean charges of an element differed by 0.01 e in the median, and by about 0.3 e at most, in perchlorates, where our DFT code's match a calculation with all the electrons."}, "notes": ["A Bader charge is not an oxidation state: in a salt it's usually smaller, and in an alloy it also counts how the atoms share the space.", "Our own script averages the atoms' charges, and gives any maximum of the density on a bond between two like atoms of a non-metal or metalloid to those atoms.", "Electrons between the atoms, as in an electride, count as an atom's unless the density has a maximum there.", "The values leave out spin–orbit coupling."], "structure": {"origin_choice": 2, "cell": {"a": 6.268, "c": 12.63}, "sites": [["Sn", "8e", 0, 0.25, 0.1235], ["Bi", "4a", 0, 0.75, 0.125], ["Te", "4b", 0, 0.25, 0.375]], "relaxed_in": "r²SCAN+rVV10", "starting_structure": "a calculated one from the Alexandria database"}, "values": {"mean_charges_e": {"Sn": 0.44, "Bi": -0.25, "Te": -0.62}, "mean_basin_volumes_Å3": {"Sn": 26.9, "Bi": 34.3, "Te": 36.1}}, "ground_state": {"method": "r²SCAN+rVV10", "program": "our DFT code", "energy_above_hull_meV_per_atom": 63, "magnetic_order": "none"}, "notes_on_the_results": {"notes": ["The remaining notes are on the crystal's structure and ground state.", "The crystal's relaxation began in space group Pmna with 16 atoms in the primitive cell, and ended within 0.03 Å of the higher symmetry of space group I4_1/amd."]}, "run_times": {"this_property": ["Our DFT code, r²SCAN+rVV10 single point with Bader charges (8 atoms, 392 k-points): 38 s on 4 vCPUs (Intel Xeon)."]}}